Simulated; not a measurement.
{"formula": "NaSr2PuTe4", "space_group": "P2/m", "property": "orbital make-up of the electronic states", "method": {"name": "r²SCAN+rVV10, with Löwdin's projections of the states", "program": "our DFT code", "known_error": "In our tests on 61 crystals, our DFT code and VASP agreed within 0.05 eV on a centre and 1 point on a share nine times in ten, but another choice of orbitals often changes a share by 10 to 60% of itself, and typically moves a centre by 0.1 eV, or by 0.3 for an early metal's d and 0.7 for a metal's p."}, "notes": ["Our DFT code projects the states on free atoms' orbitals, made orthogonal by Löwdin's method, and our own script averages over energy, so counts and shares are approximate.", "A shell's centre is the mean energy of the middle 80% of its filled states, over all its element's atoms, and its marks are the means around their 10% and 90% points. Its count includes its share of the bonds, so a formally empty shell has one too.", "Energies are from the valence-band top, and states are counted down to −12 eV, or −17 for Pu 6d, Te 5s and Te 5p. A shell may have gaps between its marks, so its centre is a mean and needn't be a level. Weight in a distant band can pull a mark far out, and the centre too.", "In reality the 5f states of Pu are much changed by spin–orbit coupling and by correlation, which are left out, so their figures are only a rough guide.", "The shares of the highest filled and the lowest empty state are means over any states that are degenerate with them. Those within 0.3 eV can differ, since a flatter band nearby can outweigh that state.", "The rest of the states lies in shells that aren't named, such as most elements' outer s, or in no orbital, as between the atoms. Most metals' empty p shells aren't projected on, so their neighbours' counts and shares take in part of that weight.", "The empty d shell of Sr is projected on for the shares, and not for the counts.", "The d shells of Sr and Pu are wide enough to take in part of the neighbours' states, so their weight in the filled states can be too high.", "These states are calculated without spin–orbit coupling, which would split Te 5p.", "The remaining notes are on the crystal's structure and ground state.", "A partly filled 5f shell has several states in r²SCAN, and a calculation can end in one that is up to 0.1 eV per atom above the lowest, with another gap and another ranking of the magnetic orders.", "With moments on an open 5f shell, the gap in r²SCAN+rVV10 was typically one to two thirds of HSE06's in our tests, both without spin–orbit coupling, which may narrow them.", "r²SCAN+rVV10 can choose the wrong magnetic order, or give one to a crystal that really has none."], "caution": "The crystal's structure or ground state is in some doubt; see the notes after the results.", "structure": {"cell": {"a": 7.915, "b": 4.641, "c": 7.957, "beta": 109.08}, "sites": [["Na", "1a", 0, 0, 0], ["Sr", "1e", 0.5, 0.5, 0], ["Sr", "1g", 0.5, 0, 0.5], ["Pu", "1f", 0, 0.5, 0.5], ["Te", "2m", 0.2342, 0, 0.7413], ["Te", "2n", 0.2389, 0.5, 0.2536]], "relaxed_in": "r²SCAN+rVV10", "starting_structure": "a calculated one from the Alexandria database"}, "values": {"filled_shells": {"Pu 6d": {"electrons_per_atom": 2.1, "centre_eV": null, "lower_mark_eV": null, "upper_mark_eV": -1.3}, "Pu 5f": {"electrons_per_atom": 5.3, "centre_eV": -0.82, "lower_mark_eV": -1.8, "upper_mark_eV": -0.3}, "Te 5s": {"electrons_per_atom": 1.7, "centre_eV": -10.17, "lower_mark_eV": -10.6, "upper_mark_eV": -9.7}, "Te 5p": {"electrons_per_atom": 5.0, "centre_eV": -1.74, "lower_mark_eV": -2.9, "upper_mark_eV": -0.7}}, "shares_within_0.3_eV_of_the_valence_band_top_percent": {"Pu 5f": 53, "Te 5p": 42, "Sr 4d": 2, "Pu 6d": 1, "the rest": 1}, "shares_within_0.3_eV_of_the_conduction_band_bottom_percent": {"Pu 5f": 87, "Te 5p": 8, "Sr 4d": 3, "Pu 6d": 1, "the rest": 1}, "shares_of_the_highest_filled_state_percent": {"Te 5p": 77, "Pu 5f": 21, "Sr 4d": 1, "the rest": 1}, "shares_of_the_lowest_empty_state_percent": {"Pu 5f": 93, "Sr 4d": 3, "Te 5p": 3, "Te 5s": 1, "the rest": 1}}, "ground_state": {"method": "r²SCAN+rVV10", "program": "our DFT code", "energy_above_hull_meV_per_atom": 34, "magnetic_order": "antiferromagnetic"}, "notes_on_the_results": {"notes": ["Part of Pu 6d lies far down, among the s bands, which pull its lower mark down to −10.3 eV, and can pull its centre too, which comes out at −3.41 eV, so neither is given as a value.", "The remaining notes are on the crystal's structure and ground state.", "The ground state's moments on plutonium are the spins alone, without the orbital moments that spin–orbit coupling brings. The real moments on plutonium, and their order, may be quite different, or they may vanish."]}, "run_times": {"this_property": ["Our DFT code, r²SCAN+rVV10 single point with density of states, 2 runs (16 atoms, 4×4×4 k-mesh, 392-point k-mesh for the density of states, spin-polarised): 2.8 to 3.2 min each on 16 vCPUs (Intel Xeon).", "Of these, the runs added for the analysis of the shells (methods run: r²SCAN+rVV10) used 45 vCPU-minutes.", "Of these, the runs added for the analysis of the band edges (methods run: r²SCAN+rVV10) used 51 vCPU-minutes.", "A calculation may also rest on runs that weren't added for it."]}}